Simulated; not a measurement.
{"series": "Capture at the levels of V_Ti in tetragonal SrTiO₃", "what_changes": "the charge", "about": "These values are gathered from the members' own records, and the series may have further members that aren't given here. A pair of members is compared in the methods that have both. The methods disagree on it if two put it in opposite orders, each by more than any stated margin, and it's otherwise too close to tell if one is within that margin. Signs are counted likewise. A percentage is null where the mean size is within the margin. Agreement between methods doesn't show that they're right.", "quantities": [{"quantity": "the level above the valence band, in eV", "methods_and_checks": ["DFT, in supercells of 120 to 224 sites, with the screened hybrid HSE06, r²SCAN with 1/ε∞ of exact exchange (DD-r²SCAN), the middle-range hybrid HISS and plain r²SCAN. Each has its own band edges and its own curves, along the line between the two charges' minima. A small v is a vacancy. HSE06's levels passed their lab check, missing 55 measured ones, mostly in Si, Ge and GaN, by 0.13 eV on average (10% of the gap), while HISS's and r²SCAN's failed it. HSE06's differences within a host missed by 0.14 eV, nearly their own mean size, its only three in oxides were about 0.4 eV too shallow, and no gate oxide or silicon nitride was checked."], "members": [{"member": "(+1/0)", "note": "Its own record has further notes.", "HSE06": 1.94, "DD-r²SCAN": 2.08, "HISS": 1.91, "r²SCAN": 1.69}, {"member": "(0/-1)", "note": "Its own record has further notes.", "HSE06": 2.55, "DD-r²SCAN": 2.65, "HISS": 2.68, "r²SCAN": 2.03}], "agreement": {"margin": 0.03, "all methods": {"on_each_member's_sign": {"agree": 2, "disagree": 0}, "on_each_pair's_order": {"disagree": 0}}, "DD-r²SCAN against HSE06": {"on_each_member's_sign": {"agree": 2, "disagree": 0}, "on_each_pair's_order": {"disagree": 0}, "mean_absolute_difference_as_percent_of_the_mean_size": 5.3, "mean_absolute_difference_in_changes_between_members_as_percent_of_their_mean_size": 6.6}, "HISS against HSE06": {"on_each_member's_sign": {"agree": 2, "disagree": 0}, "on_each_pair's_order": {"disagree": 0}, "mean_difference": 0.05, "mean_absolute_difference_as_percent_of_the_mean_size": 3.6, "mean_absolute_difference_in_changes_between_members_as_percent_of_their_mean_size": 26.2}, "r²SCAN against HSE06": {"on_each_member's_sign": {"agree": 2, "disagree": 0}, "on_each_pair's_order": {"disagree": 0}, "mean_difference": -0.385, "mean_absolute_difference_as_percent_of_the_mean_size": 17.1, "mean_absolute_difference_in_changes_between_members_as_percent_of_their_mean_size": 44.3}}}, {"quantity": "the mean of the two charges' relaxation energies, in eV", "methods_and_checks": ["DFT, in supercells of 120 to 224 sites, with the screened hybrid HSE06, r²SCAN with 1/ε∞ of exact exchange (DD-r²SCAN), the middle-range hybrid HISS and plain r²SCAN. Each has its own band edges and its own curves, along the line between the two charges' minima. A small v is a vacancy. These missed their lab check: 20 in HSE06, mostly in GaN, were too large by 0.17 eV on average (53% of their mean), as an offset and not a factor, though changes within a host were good to 28%."], "members": [{"member": "(+1/0)", "note": "Its own record has further notes.", "HSE06": 1.16, "DD-r²SCAN": 1.15, "HISS": 1.3, "r²SCAN": 0.9}, {"member": "(0/-1)", "note": "Its own record has further notes.", "HSE06": 1.07, "DD-r²SCAN": 1.06, "HISS": 1.24, "r²SCAN": 0.69}], "agreement": {"margin": 0.03, "all methods": {"on_each_member's_sign": {"agree": 2, "disagree": 0}, "on_each_pair's_order": {"disagree": 0}}, "DD-r²SCAN against HSE06": {"on_each_member's_sign": {"agree": 2, "disagree": 0}, "on_each_pair's_order": {"disagree": 0}, "mean_difference": -0.01, "mean_absolute_difference_as_percent_of_the_mean_size": 0.9, "mean_absolute_difference_in_changes_between_members_as_percent_of_their_mean_size": 0.0}, "HISS against HSE06": {"on_each_member's_sign": {"agree": 2, "disagree": 0}, "on_each_pair's_order": {"disagree": 0}, "mean_difference": 0.155, "mean_absolute_difference_as_percent_of_the_mean_size": 13.9, "mean_absolute_difference_in_changes_between_members_as_percent_of_their_mean_size": 33.3}, "r²SCAN against HSE06": {"on_each_member's_sign": {"agree": 2, "disagree": 0}, "on_each_pair's_order": {"disagree": 0}, "mean_difference": -0.32, "mean_absolute_difference_as_percent_of_the_mean_size": 28.7, "mean_absolute_difference_in_changes_between_members_as_percent_of_their_mean_size": 133.3}}}, {"quantity": "the classical barrier to capturing an electron, in eV, where the level is in the gap and the curves give one under 2.5", "methods_and_checks": ["DFT, in supercells of 120 to 224 sites, with the screened hybrid HSE06, r²SCAN with 1/ε∞ of exact exchange (DD-r²SCAN), the middle-range hybrid HISS and plain r²SCAN. Each has its own band edges and its own curves, along the line between the two charges' minima. A small v is a vacancy. These missed their lab check: half of 16 in HSE06 were 0.12 to 2.3 eV where the measured activation energy is under 0.09, so a high one doesn't show that the real capture is slow."], "members": [{"member": "(+1/0)", "note": "Its own record has further notes. HSE06's, DD-r²SCAN's, HISS's and r²SCAN's rest on an extended curve.", "HSE06": 0.01, "DD-r²SCAN": 0.07, "r²SCAN": 0.03}, {"member": "(0/-1)", "note": "Its own record has further notes.", "HSE06": 0.02, "DD-r²SCAN": 0.0, "HISS": 0.0, "r²SCAN": 0.07}]}, {"quantity": "the classical barrier to capturing a hole, in eV, where the level is in the gap and the curves give one under 2.5", "methods_and_checks": ["DFT, in supercells of 120 to 224 sites, with the screened hybrid HSE06, r²SCAN with 1/ε∞ of exact exchange (DD-r²SCAN), the middle-range hybrid HISS and plain r²SCAN. Each has its own band edges and its own curves, along the line between the two charges' minima. A small v is a vacancy. These missed their lab check: half of 16 in HSE06 were 0.12 to 2.3 eV where the measured activation energy is under 0.09, so a high one doesn't show that the real capture is slow."], "members": [{"member": "(+1/0)", "note": "Its own record has further notes."}, {"member": "(0/-1)", "note": "Its own record has further notes. HSE06's, HISS's and r²SCAN's rest on an extended curve."}]}]}